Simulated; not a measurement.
{"formula": "C24H23BrO3", "space_group": "P1", "property": "refractive index and optical absorption", "method": {"name": "r²SCAN+rVV10 by independent particles, moved to HSE06's gap, without excitons, local fields, phonons or spin–orbit coupling", "program": "dft", "known_error": "In our tests on three crystals of molecules or rare-gas atoms the refractive index was 6 to 9% too high, partly because their relaxed cells are denser than the measured ones."}, "notes": ["Local fields, which are strong in a molecule or a molecular ion, would lower the index most along its bonds, and can halve the birefringence, though they hardly changed a carbonate's.", "The onsets rest on HSE06's gap, which is too narrow in such crystals, and leave out excitons, which lower a real edge and so take back much of that error, or reverse it. In our two tests, that gap lay 0.3 and 0.4 eV above the measured edge of absorption.", "Coordinates of k are in the reciprocal axes of the conventional cell.", "The remaining notes are on the crystal's structure and ground state.", "In a crystal of molecules, the gap in r²SCAN+rVV10 was typically 35 to 45% narrower than by G₀W₀ in our tests."], "caution": "Some of these results are doubtful; see the notes after them.", "values": {"refractive_index_at_long_wavelengths": 1.77, "electronic_permittivity": 3.13, "refractive_index_at_589_nm": 1.82, "refractive_index_at_589_nm_by_polarisation": {"at 33° from c": 1.64, "at 18° from a": 1.82, "at 40° from b": 1.98}, "birefringence_at_long_wavelengths": 0.286, "birefringence_at_589_nm": 0.338, "abbe_number": 20, "onset_of_direct_absorption_at_1_per_μm_eV": 3.79, "onset_above_band_gap_eV": 0.16, "onset_of_direct_absorption_at_10_per_μm_eV": 4.16, "direct_absorption_at_589_nm_per_μm": 0, "efficiency_of_an_ideal_solar_cell_0.5_μm_thick_by_direct_absorption_percent": 0.2}, "structure": {"cell": {"a": 5.729, "b": 8.743, "c": 10.015, "alpha": 94.52, "beta": 98.27, "gamma": 100.32}, "sites": [["C", "1a", 0, 0, 0], ["C", "1a", 0.0087, 0.2859, 0.0339], ["C", "1a", 0.0257, 0.4142, 0.9404], ["C", "1a", 0.0922, 0.873, 0.9541], ["C", "1a", 0.1105, 0.151, 0.9823], ["C", "1a", 0.1568, 0.1125, 0.5477], ["C", "1a", 0.1598, 0.9767, 0.4709], ["C", "1a", 0.2935, 0.8955, 0.8901], ["C", "1a", 0.3143, 0.1738, 0.9194], ["C", "1a", 0.4047, 0.046, 0.8729], ["C", "1a", 0.5549, 0.5913, 0.5024], ["C", "1a", 0.565, 0.9139, 0.2467], ["C", "1a", 0.5636, 0.7735, 0.1739], ["C", "1a", 0.5857, 0.6866, 0.6401], ["C", "1a", 0.6083, 0.5808, 0.7536], ["C", "1a", 0.7628, 0.5051, 0.4947], ["C", "1a", 0.7642, 0.1255, 0.4273], ["C", "1a", 0.7628, 0.9841, 0.3474], ["C", "1a", 0.7623, 0.699, 0.195], ["C", "1a", 0.7811, 0.3988, 0.6076], ["C", "1a", 0.815, 0.4961, 0.7434], ["C", "1a", 0.9588, 0.1886, 0.5258], ["C", "1a", 0.96, 0.7662, 0.2893], ["C", "1a", 0.9639, 0.9079, 0.3686], ["H", "1a", 0.0105, 0.7562, 0.9712], ["H", "1a", 0.1145, 0.7101, 0.3055], ["H", "1a", 0.3024, 0.1635, 0.6288], ["H", "1a", 0.3134, 0.9199, 0.4882], ["H", "1a", 0.3651, 0.7952, 0.8567], ["H", "1a", 0.4023, 0.2912, 0.9071], ["H", "1a", 0.385, 0.506, 0.488], ["H", "1a", 0.4119, 0.9714, 0.2289], ["H", "1a", 0.4087, 0.718, 0.1002], ["H", "1a", 0.4323, 0.744, 0.6464], ["H", "1a", 0.4414, 0.4944, 0.7455], ["H", "1a", 0.5433, 0.6659, 0.4202], ["H", "1a", 0.5629, 0.0641, 0.8237], ["H", "1a", 0.6101, 0.181, 0.4074], ["H", "1a", 0.6172, 0.3092, 0.5976], ["H", "1a", 0.6368, 0.6463, 0.854], ["H", "1a", 0.7437, 0.4377, 0.3959], ["H", "1a", 0.7462, 0.7796, 0.6525], ["H", "1a", 0.7565, 0.5874, 0.1375], ["H", "1a", 0.8234, 0.2477, 0.0484], ["H", "1a", 0.8442, 0.9823, 0.0511], ["H", "1a", 0.9325, 0.5897, 0.5069], ["H", "1a", 0.9871, 0.5778, 0.7588], ["O", "1a", 0.1982, 0.5171, 0.9435], ["O", "1a", 0.8231, 0.392, 0.8501], ["O", "1a", 0.9832, 0.3234, 0.6091], ["Br", "1a", 0.1821, 0.374, 0.2174]], "relaxed_in": "r²SCAN+rVV10", "starting_structure": "a measured one from the Crystallography Open Database"}, "ground_state": {"method": "r²SCAN+rVV10", "program": "dft", "energy_above_hull_meV_per_atom": 169, "magnetic_order": "none"}, "notes_on_the_results": {"notes": ["Every transition is moved up by 0.78 eV, which makes the least direct gap 3.74 eV, as in HSE06. The band gap in HSE06 is 3.63 eV, and without phonons nothing is absorbed between the two.", "The transition across r²SCAN+rVV10's least direct gap, at the zone-boundary point k = (0, 0.5, 0), is weak: its Kane energy 2|p|²/m is 0.04 eV, as a mean over polarisations. The first transition at that point whose mean Kane energy is 1 eV or more lies 1.11 eV higher.", "Some polarisation reaches 1 per μm at 3.74 eV, but from 3.89 to 4.11 eV none does, and only at 4.40 eV do they all. The first polarisation lies at 23° from a and the last at 32° from a, 49° apart. In between, the strongest absorption falls back to 0.00 per μm, at 4.02 eV.", "Up to 11 eV, the mean ε₂, smoothed by 0.1 eV, has peaks of 1.6 at 4.2 eV, 6.0 at 4.9 eV, 2.6 at 5.7 eV and 1.2 at 7.3 eV.", "A weaker band lies below the main absorption, and the onset at 1 per μm may be either's.", "The remaining notes are on the crystal's structure and ground state.", "Its volume ends 6% smaller than in the measured structure from which it began. The calculation leaves out thermal and zero-point expansion."]}, "run_times": {"this_property": ["HSE06 single point with band energies (51 atoms, 20 k-points, bands at 7 k-points): 31 s on 32 vCPUs (AMD EPYC).", "r²SCAN+rVV10 single point with independent-particle optics (51 atoms, 40 k-points, 192 bands, k·p interpolation between the k-points): 52 s on 16 vCPUs (AMD EPYC).", "r²SCAN+rVV10 single point with independent-particle optics (51 atoms, 40 k-points, 1 k-point for the optics, 71 empty bands): 45 s on 16 vCPUs (AMD EPYC).", "Together these used 42 vCPU-minutes."]}}